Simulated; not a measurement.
{"formula": "Co3AlO6", "space_group": "C2/m", "property": "band gap", "method": {"name": "HSE06, without phonons or spin–orbit coupling", "program": "dft", "known_error": "In our tests on 44 magnetic insulators of 3d metals, HSE06 missed the measured gap, mostly an edge of absorption, by 0.7 eV on average, and was usually too wide."}, "notes": ["Whether the gap is direct is left open, since the calculated cell is nearly 3 copies of a smaller one, whose bands it folds together.", "HSE06 can hold up moments and open a false gap in a compound that is really a metal, as many with one d electron or a mixed valence are.", "The remaining notes are on the crystal's structure and ground state.", "r²SCAN+U can choose the wrong magnetic order, or give one to a crystal that really has none."], "caution": "The crystal's structure or ground state is in some doubt; see the notes after the results.", "structure": {"cell": {"a": 9.801, "b": 5.733, "c": 13.833, "beta": 90.48}, "sites": [["Co", "4e", 0.25, 0.25, 0], ["Co", "4i", 0.0119, 0, 0.8805], ["Co", "4i", 0.3313, 0, 0.7922], ["Co", "4i", 0.3398, 0, 0.547], ["Co", "8j", 0.0848, 0.2489, 0.6656], ["Al", "4i", 0.1637, 0, 0.3371], ["Al", "4i", 0.3341, 0, 0.1665], ["O", "4i", -0.0019, 0, 0.2611], ["O", "4i", 0.1631, 0, 0.5972], ["O", "4i", 0.1799, 0, 0.0797], ["O", "4i", 0.317, 0, 0.9294], ["O", "4i", 0.3329, 0, 0.4071], ["O", "4i", 0.4811, 0, 0.2541], ["O", "8j", 0.0805, 0.238, 0.4048], ["O", "8j", 0.1003, 0.2645, 0.9126], ["O", "8j", 0.2446, 0.2829, 0.7458]], "relaxed_in": "r²SCAN+U (U = 2.3 eV on Co)", "starting_structure": "a calculated one from the Materials Project"}, "values": {"band_gap_eV": 0.44, "gap_type": null, "least_direct_gap_eV": null, "sizes_of_the_largest_moments_within_atomic_spheres_μB": {"Co": 2.85, "O": 0.39}}, "ground_state": {"method": "r²SCAN+U", "program": "dft", "energy_above_hull_meV_per_atom": 109, "band_gap_eV": 0.0, "magnetic_order": "ferromagnetic"}, "notes_on_the_results": {"notes": ["The remaining notes are on the crystal's structure and ground state.", "In its magnetic order, a distortion strains the crystal by up to 0.3% and shifts atoms by up to 0.03 Å, which is averaged out in the structure that is given.", "The crystal comes out as a metal with its U, which suits insulators: a U favours moments, and an order of charges or orbitals that would open a gap can be missed."]}, "run_times": {"this_property": ["HSE06 single point with band energies, 3 runs (40 atoms, 50 k-points, spin-polarised): from 4.6 min (bands at 10 k-points) to 8.0 min (bands at 8 k-points) on 32 vCPUs, summing to 18 min.", "PBEsol+U single point, 6 runs (40 atoms, 9 k-points, spin-polarised): 21 to 37 s each on 4 vCPUs (AMD EPYC), summing to 2.7 min.", "PBEsol+U search for the lowest filling of the orbitals (40 atoms, 9 k-points, spin-polarised, light settings): 24 min on 16 vCPUs (Intel Xeon).", "Together these used 16 vCPU-hours."]}}